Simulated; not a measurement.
{"formula": "NbFeRhZn", "space_group": "F-43m", "property": "altermagnetism and spin splitting", "method": {"name": "r²SCAN", "program": "dft", "known_error": "Its classing of a given order agreed with a second analysis for all 137 antiferromagnets in our tests, so it is as sure as the calculated order and structure."}, "notes": ["The remaining notes are on the crystal's structure and ground state.", "r²SCAN puts the magnetic metals Cr, Fe and Co too low in energy beside many of their compounds, so one that has been made can seem unstable, most of all where that element is among its competing phases.", "r²SCAN can give a metal moments that are too large, or that the real one lacks, and can choose the wrong order."], "caution": "The crystal's structure or ground state is in some doubt; see the notes after the results.", "structure": {"cell": {"a": 6.084}, "sites": [["Nb", "4a", 0, 0, 0], ["Fe", "4c", 0.25, 0.25, 0.25], ["Rh", "4d", 0.75, 0.75, 0.75], ["Zn", "4b", 0.5, 0.5, 0.5]], "relaxed_in": "r²SCAN", "starting_structure": "a calculated one from the Open Quantum Materials Database"}, "values": {"is_altermagnet": false, "largest_spin_moment_within_a_sphere_μB": 2.27}, "ground_state": {"method": "r²SCAN", "program": "dft", "energy_above_hull_meV_per_atom": 103, "magnetic_order": "antiferromagnetic"}, "notes_on_the_results": {"notes": ["In the calculated order, spins are opposed in 2/3 of the Fe–Fe pairs at 4.30 Å and in 1/3 at 6.08 Å. The real crystal's pattern can be another.", "It isn't an altermagnet, since a translation takes one spin's atoms to the other's, which makes the two spins' bands the same at every k-point. None of the orders that were searched is one.", "The remaining notes are on the crystal's structure and ground state.", "In its magnetic order, a distortion strains the crystal by up to 1.3%, which is averaged out in the structure that is given."]}}